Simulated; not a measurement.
{"formula": "YNi2Ga2", "space_group": "I4/mmm", "property": "plasma frequency and Fermi velocity", "method": {"name": "r²SCAN", "program": "The DFT code and BoltzTraP2 26.3.1", "known_error": "In our tests on 28 metals, its plasma frequencies missed the measured ones by 13% in the median and were mostly too high, most of all in the magnets Fe and FeSn, at 1.7 and 2.6 times the measured."}, "notes": ["BoltzTraP2 interpolated the bands from 556 irreducible k-points. The sums over the Fermi surface are at 300 K, without spin–orbit coupling. The plasma frequency is Drude's, unscreened. All electrons are taken to have one mean free path λ, which isn't calculated. Correlations that make electrons heavier are left out."], "caution": "The crystal's structure or ground state is in some doubt; see the notes after the results.", "values": {"plasma_frequency_eV": 5.84, "rms_fermi_velocity_1e5_m_per_s": 5.88, "resistivity_times_mean_free_path_1e-16_ohm_m2": 8.75, "lowest_plasma_frequency_eV": 4.35, "highest_plasma_frequency_eV": 6.45, "resistivity_times_mean_free_path_along_best_axis_1e-16_ohm_m2": 7.1, "resistivity_times_mean_free_path_along_worst_axis_1e-16_ohm_m2": 16.4}, "structure": {"cell": {"a": 4.032, "c": 9.854}, "sites": [["Y", "2a", 0, 0, 0], ["Ni", "4e", 0, 0, 0.3831], ["Ga", "4d", 0, 0.5, 0.25]], "relaxed_in": "r²SCAN", "starting_structure": "a calculated one from the Alexandria database"}, "ground_state": {"method": "r²SCAN", "program": "dft", "energy_above_hull_meV_per_atom": 66, "magnetic_order": "none"}, "notes_on_the_results": {"notes": ["The plasma frequency is 6.45 eV in the ab plane and 4.35 along c, with a root mean square of 5.84. On their own k-mesh, these sums have 0.60 states per eV and atom at the Fermi level.", "The resistivity times λ is 7.10 × 10⁻¹⁶ Ω m² in the ab plane and 16.4 along c, with a harmonic mean of 8.75.", "The remaining notes are on the crystal's structure and ground state.", "Another structure of this formula, one from OQMD in space group P4/nmm, lies 44 meV per atom below the crystal."]}, "run_times": {"this_property": ["r²SCAN single point with band energies, 4 runs (5 atoms, 576 k-points): from 8 s (bands at 89 k-points) to 21 s (bands at 320 k-points) on 4 vCPUs (AMD EPYC), summing to 60 s.", "r²SCAN single point with band energies (5 atoms, 576 k-points, bands at 556 k-points): 8 s on 16 vCPUs (AMD EPYC).", "BoltzTraP2, band interpolation and Boltzmann transport, 3 runs (5 atoms, 5 bands): from 8 s (89 irreducible k-points) to 10 s (556 irreducible k-points) on 4 vCPUs (AMD EPYC), summing to 27 s.", "Together these used 7.9 vCPU-minutes."]}}